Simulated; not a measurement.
{"material": "R-3m PdCoO₂(01-12) on P6/mmm HfB₂(10-11)", "family": "joints between two conductors", "design": {"substrate": "HfB2", "film": "PdCoO2", "fit": 1}, "method": "One abrupt interface between two stoichiometric slabs in vacuum, at 0 K, with the film strained to the substrate. Indices are on the axes of each space group's standard setting. Each crystal was relaxed beforehand in r²SCAN+rVV10 in VASP. The learned potential PET-MAD ranked its faces and endings, and with D3 chose the arrangement, and but for magnetic metals and some other magnets set the film's thinning and inner displacements and each slab's far face, which DFT holds as they are. r²SCAN+rVV10 in our DFT code (PAW, 480 eV, dipole correction) relaxed up to 6 Å on each side of the interface, and the same atoms of each slab alone, for up to three pairs of endings. The values are those of the pair with the highest work of separation less the cost of its two cuts, which is the potential's less what the bare slabs gain in DFT.", "check_against_measurements": {"summary": "The works were compared with published values for 30 pairs. The 6 pairs of solid elements, whose values rest on estimated surface energies, were 0.27 J/m² off (root mean square), but the 24 of a metal on a carbide, nitride or boride, mostly measured as liquid drops and then raised by 28% (the median by which the solid metals' calculated surface energies exceed their liquids' measured surface tensions), were 1.3 J/m² too high on average, and their differences hardly beat predicting none (1.15 against 1.26 J/m²). The work functions of 41 faces, nearly all of elements, were 0.31 eV off, and 0.11 eV too low on average. Works between other compounds, and the distance, are unchecked. About a fifth of the library was added after this comparison: most of its magnets, ordered alloys and semimetals, every crystal of over 24 atoms, and those with Pr, Nd or a noble gas.", "properties": {"work of separation": {"bar": "missed, with an error in a change of 1.18 J/m², against a bar of 0.45 and 1.44 for predicting no change", "least_change_taken_as_resolved": "1.45 J/m²"}, "contact potential": {"bar": "missed, with an error in a change of 0.41 eV, against a bar of 0.30 and 0.82 for predicting no change", "least_change_taken_as_resolved": "0.45 eV"}}}, "warnings": ["Nothing tests how far the two crystals would react in time, or whether this interface could be grown. Other faces, endings or oxygen contents can give very different values."], "substrate": {"formula": "HfB2", "space_group": "P6/mmm", "lattice_lengths_A": [3.133, 3.133, 3.475], "face": "(10-11)", "cells_in_the_ending": 1, "outer_planes_before_relaxing": "B, Hf at 0.4 Å, B at 0.7 Å, B at 2.1 Å", "on_the_relaxed_bare_face": "each element's outermost atom lies at a depth of 0.0 Å for B and 0.2 Å for Hf", "bare_work_function_eV": 4.35}, "film": {"formula": "PdCoO2", "space_group": "R-3m", "lattice_lengths_A": [2.817, 2.817, 17.74], "face": "(01-12)", "cells_in_the_ending": 1, "outer_planes_before_relaxing": "O, PdCo at 0.5 Å, O at 1.1 Å, O at 2.4 Å", "on_the_relaxed_bare_face": "each element's outermost atom lies at a depth of 0.0 Å for O, 0.5 Å for Co and 0.5 Å for Pd", "note": "The lattice lengths are the unstrained crystal's, and the bare levels the strained film's.", "bare_work_function_eV": 4.98}, "fit": "3 cells of PdCoO₂(01-12) on 4 of HfB₂(10-11), with [01-1-1] along [1-210], in 55.2 Å² and 132 atoms; the film is strained by +4.3% and +2.2% in the plane and −2.5% along its normal", "values": {"work_of_separation_J_per_m2": 2.85, "shortest_distance_across_A": 1.47, "contact_potential_eV": 0.63}, "standard_errors": {}, "definitions": {"work_of_separation_J_per_m2": "The energy to part the interface into two relaxed slabs, with the film still strained.", "shortest_distance_across_A": "The shortest distance between an atom of the substrate and one of the film.", "contact_potential_eV": "The film's work function less the substrate's, on the bare faces that join."}, "search": ["the learned potential PET-MAD, with D3's dispersion, relaxed 32 placings, and has a work of separation of 3.23 J/m² for this one", "HfB₂ ends, before relaxing and in one cell of its face, in B, Hf at 0.4 Å, B at 0.7 Å, B at 2.1 Å", "PdCoO₂ ends, before relaxing and in one cell of its face, in O, PdCo at 0.5 Å, O at 1.1 Å, O at 2.4 Å"], "other_endings": [], "bonding": "shortest distance across 1.47 Å (O–B, the film's atom first); contacts within 1.17 times their covalent radii and 0.7 Å of both atoms' shortest: O–B 1.8 per nm² at 1.47 Å, O–Hf 5.4 per nm² at 2.06–2.30 Å, Co–B 1.8 per nm² at 2.08 Å, Pd–B 3.6 per nm² at 2.29–2.32 Å, Co–Hf 5.4 per nm² at 2.55–3.03 Å, Pd–Hf 3.6 per nm² at 2.56–2.78 Å", "structure": {"cell_A": [[-6.266, 0.0, 0.0], [0.0, -8.818, 0.0], [0.0, 0.0, 35.84]], "symbols": "B Hf B B Hf B B Hf B B Hf B B Hf B B Hf B B Hf B B Hf B B Hf B B Hf B B Hf B B Hf B B Hf B B Hf B B Hf B B Hf B B Hf B B Hf B B Hf B B Hf B B Hf B B Hf B B Hf B B Hf B O Co Pd O O Co Pd O O Co Pd O O Co Pd O O Co Pd O O Co Pd O O Co Pd O O Co Pd O O Co Pd O O Co Pd O O Co Pd O O Co Pd O O Co Pd O O Co Pd O O Co Pd O", "substrate_atoms": 72, "positions_from_the_learned_potential_A": [[-4.7, -2.13, 6.51], [-3.13, -3.98, 6.76], [-3.13, -1.51, 6.99], [-3.13, -0.36, 8.52], [-4.7, -2.28, 8.9], [-3.13, -4.2, 9.2], [-3.13, -3.08, 10.65], [-3.13, -0.59, 11.0], [-4.7, -2.53, 11.35], [-4.7, -1.41, 12.78], [-3.13, -3.34, 13.12], [-3.14, -0.86, 13.48], [-4.7, -4.15, 14.92], [-4.71, -1.66, 15.24], [-3.12, -3.59, 15.61], [-3.14, -2.48, 17.02], [-4.71, -4.31, 17.45], [-4.7, -1.96, 17.6], [-1.56, -2.13, 6.51], [-6.26, -3.98, 6.76], [-6.26, -1.51, 6.99], [-6.27, -0.36, 8.52], [-1.57, -2.28, 8.9], [-0.0, -4.2, 9.2], [-6.27, -3.08, 10.65], [-0.0, -0.59, 11.0], [-1.57, -2.53, 11.35], [-1.57, -1.41, 12.78], [-6.27, -3.34, 13.12], [-6.26, -0.86, 13.48], [-1.56, -4.15, 14.91], [-1.58, -1.65, 15.22], [-0.01, -3.59, 15.62], [-0.04, -2.41, 16.95], [-1.51, -4.37, 17.43], [-1.64, -1.92, 17.65], [-3.13, -6.54, 6.51], [-1.57, -8.39, 6.76], [-1.56, -5.92, 6.99], [-1.57, -4.77, 8.52], [-3.13, -6.69, 8.9], [-1.57, -8.6, 9.2], [-1.57, -7.49, 10.65], [-1.57, -5.0, 11.0], [-3.13, -6.93, 11.35], [-3.13, -5.82, 12.78], [-1.56, -7.75, 13.12], [-1.56, -5.27, 13.49], [-3.14, -8.56, 14.91], [-3.12, -6.07, 15.25], [-1.57, -8.01, 15.6], [-1.56, -6.88, 16.98], [-3.16, -8.77, 17.42], [-3.09, -6.3, 17.65], [-6.26, -6.54, 6.51], [-4.7, -8.39, 6.76], [-4.7, -5.92, 6.99], [-4.7, -4.77, 8.52], [-0.0, -6.69, 8.9], [-4.7, -8.6, 9.2], [-4.7, -7.49, 10.65], [-4.7, -5.0, 11.0], [-6.27, -6.93, 11.35], [-0.0, -5.82, 12.78], [-4.7, -7.75, 13.12], [-4.7, -5.27, 13.49], [-6.26, -8.56, 14.9], [-6.25, -6.07, 15.28], [-4.69, -8.0, 15.61], [-4.66, -6.89, 17.04], [-0.01, -0.01, 17.43], [-6.23, -6.43, 17.7], [-1.1, -0.88, 29.33], [-2.16, -8.23, 28.87], [-5.45, -0.88, 28.83], [-3.4, -0.88, 28.51], [-1.84, -8.23, 27.07], [-3.0, -0.88, 26.64], [-6.13, -8.23, 26.6], [-4.15, -8.23, 26.16], [-2.55, -0.89, 24.81], [-3.7, -8.23, 24.34], [-0.57, -0.89, 24.33], [-4.86, -0.89, 23.86], [-3.27, -8.24, 22.49], [-4.43, -0.9, 22.02], [-1.3, -8.23, 22.02], [-5.59, -8.23, 21.59], [-3.94, -0.91, 20.15], [-5.06, -8.24, 19.74], [-1.91, -0.93, 19.7], [-6.21, -0.83, 19.33], [-1.1, -3.82, 29.33], [-2.16, -2.35, 28.87], [-5.45, -3.82, 28.83], [-3.4, -3.82, 28.51], [-1.84, -2.35, 27.07], [-3.0, -3.82, 26.64], [-6.13, -2.35, 26.6], [-4.15, -2.35, 26.16], [-2.55, -3.83, 24.81], [-3.7, -2.36, 24.34], [-0.57, -3.83, 24.33], [-4.86, -3.82, 23.86], [-3.27, -2.35, 22.5], [-4.45, -3.82, 22.03], [-1.27, -2.33, 22.08], [-5.58, -2.36, 21.56], [-4.02, -3.83, 20.15], [-5.11, -2.35, 19.62], [-2.0, -3.82, 19.88], [-6.24, -3.95, 19.12], [-1.1, -6.76, 29.33], [-2.16, -5.29, 28.87], [-5.45, -6.76, 28.83], [-3.4, -6.76, 28.51], [-1.84, -5.29, 27.07], [-3.0, -6.76, 26.64], [-6.13, -5.29, 26.6], [-4.15, -5.29, 26.16], [-2.55, -6.77, 24.81], [-3.7, -5.29, 24.34], [-0.57, -6.77, 24.33], [-4.86, -6.77, 23.89], [-3.28, -5.3, 22.5], [-4.44, -6.77, 22.06], [-1.3, -5.33, 22.08], [-5.6, -5.3, 21.64], [-4.01, -6.77, 20.23], [-5.14, -5.34, 19.76], [-2.11, -6.73, 19.64], [-0.01, -6.76, 19.14]], "relaxed_positions_A": [[-4.7, -2.13, 6.51], [-3.13, -3.98, 6.76], [-3.13, -1.51, 6.99], [-3.13, -0.36, 8.52], [-4.7, -2.28, 8.9], [-3.13, -4.2, 9.2], [-3.13, -3.08, 10.65], [-3.13, -0.59, 11.0], [-4.7, -2.53, 11.35], [-4.7, -1.41, 12.78], [-3.13, -3.35, 13.12], [-3.13, -0.85, 13.48], [-4.7, -4.15, 14.94], [-4.71, -1.66, 15.26], [-3.12, -3.58, 15.61], [-3.14, -2.47, 17.01], [-4.71, -4.31, 17.47], [-4.7, -1.96, 17.62], [-1.56, -2.13, 6.51], [-6.26, -3.98, 6.76], [-6.26, -1.51, 6.99], [-6.27, -0.36, 8.52], [-1.57, -2.28, 8.9], [-0.0, -4.2, 9.2], [-6.27, -3.08, 10.65], [0.0, -0.59, 11.0], [-1.57, -2.53, 11.35], [-1.57, -1.41, 12.78], [-6.27, -3.34, 13.13], [-6.27, -0.85, 13.48], [-1.57, -4.16, 14.93], [-1.58, -1.65, 15.24], [-0.01, -3.58, 15.63], [-0.05, -2.4, 16.97], [-1.52, -4.37, 17.48], [-1.63, -1.94, 17.67], [-3.13, -6.54, 6.51], [-1.57, -8.39, 6.76], [-1.56, -5.92, 6.99], [-1.57, -4.77, 8.52], [-3.13, -6.69, 8.9], [-1.57, -8.6, 9.2], [-1.57, -7.49, 10.65], [-1.57, -5.0, 11.0], [-3.13, -6.93, 11.35], [-3.13, -5.82, 12.78], [-1.56, -7.75, 13.13], [-1.56, -5.26, 13.49], [-3.14, -8.56, 14.94], [-3.13, -6.07, 15.28], [-1.57, -8.0, 15.63], [-1.57, -6.87, 17.02], [-3.16, -8.79, 17.46], [-3.1, -6.27, 17.69], [-6.26, -6.54, 6.51], [-4.7, -8.39, 6.76], [-4.7, -5.92, 6.99], [-4.7, -4.77, 8.52], [-0.0, -6.69, 8.9], [-4.7, -8.6, 9.2], [-4.7, -7.49, 10.65], [-4.7, -5.0, 11.0], [-6.27, -6.93, 11.35], [0.0, -5.82, 12.78], [-4.7, -7.75, 13.14], [-4.7, -5.26, 13.5], [-6.27, -8.55, 14.93], [-6.25, -6.07, 15.32], [-4.69, -8.0, 15.64], [-4.65, -6.88, 17.08], [-0.01, -0.02, 17.48], [-6.22, -6.43, 17.76], [-1.11, -0.88, 29.35], [-2.17, -8.23, 28.89], [-5.46, -0.88, 28.85], [-3.41, -0.88, 28.53], [-1.85, -8.23, 27.09], [-3.01, -0.88, 26.66], [-6.14, -8.23, 26.61], [-4.16, -8.23, 26.18], [-2.56, -0.88, 24.82], [-3.71, -8.23, 24.35], [-0.58, -0.88, 24.35], [-4.87, -0.88, 23.88], [-3.27, -8.23, 22.52], [-4.42, -0.89, 22.05], [-1.29, -8.22, 22.06], [-5.58, -8.23, 21.62], [-3.92, -0.9, 20.18], [-5.04, -8.22, 19.76], [-1.89, -0.92, 19.75], [-6.21, -0.81, 19.38], [-1.11, -3.82, 29.35], [-2.17, -2.35, 28.89], [-5.46, -3.82, 28.85], [-3.41, -3.82, 28.53], [-1.85, -2.35, 27.09], [-3.01, -3.82, 26.66], [-6.14, -2.35, 26.61], [-4.16, -2.35, 26.18], [-2.56, -3.82, 24.82], [-3.71, -2.35, 24.35], [-0.58, -3.82, 24.35], [-4.87, -3.82, 23.88], [-3.26, -2.35, 22.52], [-4.44, -3.81, 22.05], [-1.25, -2.32, 22.12], [-5.57, -2.35, 21.59], [-3.99, -3.82, 20.19], [-5.09, -2.34, 19.63], [-1.95, -3.79, 19.94], [-6.23, -3.96, 19.13], [-1.11, -6.76, 29.35], [-2.17, -5.29, 28.89], [-5.46, -6.75, 28.85], [-3.41, -6.76, 28.53], [-1.85, -5.29, 27.09], [-3.01, -6.76, 26.66], [-6.14, -5.29, 26.61], [-4.16, -5.29, 26.18], [-2.56, -6.76, 24.82], [-3.71, -5.29, 24.35], [-0.58, -6.76, 24.35], [-4.87, -6.76, 23.91], [-3.28, -5.3, 22.53], [-4.44, -6.76, 22.09], [-1.29, -5.32, 22.11], [-5.6, -5.29, 21.65], [-3.99, -6.77, 20.28], [-5.1, -5.36, 19.76], [-2.09, -6.72, 19.69], [-0.01, -6.76, 19.2]], "largest_force_eV_per_A": 0.052}, "run_times": ["structure search with the learned potential PET-MAD and D3 (132 atoms): 152 s on 16 vCPUs (Intel Xeon).", "r²SCAN+rVV10 relaxation of a slab in our DFT code, 3 runs (60 to 132 atoms): 57 to 295 s each on 16 vCPUs (AMD EPYC, Intel Xeon).", "r²SCAN+rVV10 single point of a slab in our DFT code, 3 runs (60 to 132 atoms): 57 to 300 s each on 16 vCPUs (AMD EPYC)."]}